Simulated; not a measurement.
{"formula": "Tl3ZrF7", "space_group": "R3m", "property": "band gap under pressure", "method": {"name": "r²SCAN, from cells of slightly less and more volume with the shape and atoms relaxed, at 0 K", "program": "dft", "known_error": "In our tests of r²SCAN on nine mostly stiff crystals without moments, the gap's dE/d ln V was on average 1.0 eV from the measured one and its dE/dP 7 meV per GPa, though a soft crystal's error per GPa can be many times that."}, "notes": ["The slopes leave out spin–orbit coupling, which can change them.", "The remaining notes are on the crystal's structure and ground state.", "The gap of a halide in r²SCAN is typically 25 to 35% too narrow, by our tests.", "With spin–orbit coupling a gap in r²SCAN is usually too narrow, so it needn't be nearer the real one than the gap without."], "caution": "Some of these results are doubtful; see the notes after them.", "values": {"gap_slope_with_pressure_meV_per_GPa": -63.3, "gap_slope_with_log_volume_eV": 2.0, "least_direct_gap_slope_with_log_volume_eV": 0.98, "hydrostatic_bulk_modulus_GPa": 31.6}, "structure": {"cell": {"a": 8.098, "c": 10.98}, "sites": [["Tl", "9b", 0.1566, 0.8434, 0], ["Zr", "3a", 0, 0, 0.6276], ["F", "3a", 0, 0, 0.4326], ["F", "9b", 0.1135, 0.8865, 0.7455], ["F", "9b", 0.1901, 0.8099, 0.2421]], "relaxed_in": "r²SCAN", "starting_structure": "a calculated one from the Alexandria database"}, "ground_state": {"method": "r²SCAN", "program": "dft", "energy_above_hull_meV_per_atom": 5, "band_gap_eV": 3.69, "band_gap_with_spin_orbit_eV": 3.56, "magnetic_order": "none"}, "notes_on_the_results": {"notes": ["With 2% less and more volume (steps of 0.02 in ln V), and the shape and atoms relaxed, the pressure changes by +0.68 and −0.59 GPa, which is a bulk modulus of 31.6 GPa. Each 1% of volume changes a by 0.34% and c by 0.32%.", "The r²SCAN gap changes by −40 meV when squeezed and by +40 meV when stretched, so dE/d ln V is 2.00 eV and dE/dP is −63.3 meV per GPa.", "The least direct gap changes by −19 meV when squeezed and by +20 meV when stretched, so its dE/d ln V is 0.98 eV and its dE/dP is −31.0 meV per GPa.", "A slope of under 1 eV in the volume is within the method's error, so even its sign is unsure."]}, "run_times": {"this_property": ["r²SCAN relaxation in a fixed cell, 5 runs (11 atoms, 200 k-points): from 6 s (1 step) to 21 s (6 steps) on 16 vCPUs (Intel Xeon), summing to 70 s.", "r²SCAN single point with band energies, 3 runs (11 atoms, bands at 28 k-points): from 15 s to 25 s (both of those: 54 k-points) on 4 vCPUs (Intel Xeon), summing to 56 s.", "Together these used 22 vCPU-minutes."]}}